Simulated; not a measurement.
{"formula": "AuGaSi", "space_group": "C2/m", "property": "relaxed structure and formation energy", "method": {"name": "r²SCAN", "program": "our DFT code", "known_error": "On alloys and other crystals with few anions or none in our tests, it missed measured formation enthalpies by 0.05 eV per atom and volumes by 1.5% on average. Its competing phases and elements may have used any of our builds. Put on one zero, their energies agreed within 0.13 meV per atom in nine of ten, but about one magnetic run in fifty ended in another state."}, "notes": ["A learned potential took the relaxation's first steps, and DFT finished it. No distortion of lower symmetry was looked for, except any that an order of spins or orbitals brings, so the crystal may be unstable against one.", "The values with spin–orbit coupling rest on a further run, with no atom moved. All the others leave it out. In our tests on six compounds, our DFT code and VASP differed by 0.01 eV per atom on average in the coupling's effect on the formation energy.", "The hull is built from a list of measured and predicted phases of these elements, in the same method. Most of those were relaxed by a learned potential and then loosely by DFT, which in a few left the potential's cell as it was.", "In our tests the cohesive energies of 22 transition metals missed by 0.4 eV per atom on average, and a compound carries its elements' errors in proportion.", "The states at the Fermi level are averaged over about 0.1 eV.", "The formation energy is relative to fcc Au, α-Ga and diamond Si.", "Our list of phases has no other structure of this formula, so none was compared."], "structure": {"cell": {"a": 8.576, "b": 3.728, "c": 6.902, "beta": 98.38}, "sites": [["Au", "4i", 0.0414, 0, 0.2945], ["Ga", "4i", 0.3448, 0, 0.3988], ["Si", "4i", 0.1667, 0, 0.9935]], "relaxed_in": "r²SCAN", "before_relaxation": {"source": "a calculated one from the Alexandria database", "space_group": "C2/m", "cell": {"a": 8.783, "b": 3.747, "c": 6.944, "beta": 98.42}, "sites": [["Au", "4i", 0.0395, 0, 0.2926], ["Ga", "4i", 0.3417, 0, 0.3923], ["Si", "4i", 0.168, 0, 0.9945]]}}, "values": {"formation_energy_eV_per_atom": -0.021, "energy_above_hull_meV_per_atom": 125, "cohesive_energy_eV_per_atom": 3.66, "band_gap_eV": 0.0, "states_at_fermi_level_per_eV_per_atom": 0.29, "unenhanced_sommerfeld_coefficient_mJ_per_K2_per_mol_of_atoms": 0.68, "density_g_per_cm3": 8.97, "volume_Å3_per_atom": 18.19, "magnetic_order": "none", "formation_energy_with_spin_orbit_eV_per_atom": -0.043, "band_gap_with_spin_orbit_eV": 0.0, "states_at_fermi_level_with_spin_orbit_per_eV_per_atom": 0.28, "dimensions_of_bonding": 3, "is_polar": false, "nearest_neighbours_Å": {"Si–Si": 2.34, "Au–Si": 2.47, "Au–Ga": 2.6}, "neighbours": {"Au": "2 Si at 2.47 Å, 5 Ga (1 at 2.60, 2 at 2.68 and 2 at 2.88 Å) and 1 Au at 3.02 Å", "Ga": "5 Au (1 at 2.60, 2 at 2.68 and 2 at 2.88 Å), 3 Ga (1 at 2.82 and 2 at 2.95 Å) and 1 Si at 2.99 Å", "Si": "2 Si at 2.34 Å, 2 Au at 2.47 Å and 1 Ga at 2.99 Å [1 more Si at 2.87 Å]"}, "lowest_mixture_of_other_formulas": [{"formula": "AuGa", "space_group": "Pnma", "share_of_atoms": 0.667, "formation_energy_eV_per_atom": -0.219, "structure_is_from": "the Materials Project"}, {"formula": "Si", "share_of_atoms": 0.333}], "energy_above_that_mixture_meV_per_atom": 125}, "notes_on_the_results": {"notes": ["No lower state came from starting with parallel spins."]}, "run_times": {"relaxation_and_ground_state": ["The learned potential PET-MAD, first guess at the structure, which DFT may not use (6 atoms): 12 s on 4 vCPUs (Intel Xeon).", "Our DFT code, r²SCAN single point, 5 runs (6 atoms): from 7 s (300 k-points, light settings) to 17 s (784 k-points) on 4 vCPUs (AMD EPYC), summing to 57 s.", "Our DFT code, r²SCAN relaxation, 2 runs (6 atoms, 6 steps): 9 s (400 k-points) and 14 s (784 k-points) on 16 vCPUs (AMD EPYC).", "Our DFT code, r²SCAN single point with band energies (6 atoms, 450 k-points, bands at 514 k-points): 8 s on 16 vCPUs (AMD EPYC).", "Our DFT code, r²SCAN single point with density of states (6 atoms, 225 k-points, 1,800-point k-mesh for the density of states): 9 s on 16 vCPUs (AMD EPYC).", "Our DFT code, r²SCAN+SOC single point with density of states (6 atoms, 225 k-points, 1,800-point k-mesh for the density of states): 27 s on 16 vCPUs (AMD EPYC).", "Together these used 22 vCPU-minutes."]}}